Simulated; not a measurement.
{"series": "Ge in place of P at the dislocations of BP", "what_changes": "the dislocation", "about": "These values are gathered from the members' own records, and the series may have further members that aren't given here. A pair of members is compared in the methods that have both. The methods disagree on it if two put it in opposite orders, each by more than any stated margin, and it's otherwise too close to tell if one is within that margin. Signs are counted likewise. A percentage is null where the mean size is within the margin. Agreement between methods doesn't show that they're right.", "quantities": [{"quantity": "the binding energy at the best place found, with the Fermi level at mid-gap unless a note says otherwise, in eV (positive for attraction)", "methods_and_checks": ["Plane-wave PAW DFT, on periodic arrays of dislocations 1 to 4 nm apart. r²SCAN relaxed the structures, and the other methods are single points. This kind of calculation missed its small check against measurements. In Si, r²SCAN binds neutral O 44% and neutral B 90% more strongly than measured, and neutral Au 53% more weakly, though measurements average over sites. A weaker check of sites, mostly against images of nitride alloys, passed with 9 of 10: in eight cases in GaN, AlN and diamond (four from one experiment) r²SCAN puts the solute on the observed side of the core, as its size alone would, and in GaN it picks the dislocation that gathers more Al, but not the one that gathers more Mg. Binding energies in other hosts, and the charge levels, are unchecked."], "members": [{"member": "30° Shockley partial (B core)", "note": "Its charge is −1 at the core and −1 in the perfect crystal. Its record lists doubts.", "r²SCAN": 0.15, "HSE06": 0.16, "dielectric-dependent r²SCAN hybrid": 0.15}, {"member": "30° Shockley partial (P core)", "note": "Its charge is −1 at the core and −1 in the perfect crystal. Its record lists doubts.", "r²SCAN": 0.92, "HSE06": 0.96, "dielectric-dependent r²SCAN hybrid": 0.95}], "agreement": {"margin": 0.03, "all methods": {"on_each_member's_sign": {"agree": 2, "disagree": 0}, "on_each_pair's_order": {"agree": 1, "disagree": 0}}, "HSE06 against r²SCAN": {"on_each_member's_sign": {"agree": 2, "disagree": 0}, "on_each_pair's_order": {"agree": 1, "disagree": 0}, "mean_difference": 0.025, "mean_absolute_difference_as_percent_of_the_mean_size": 4.7, "mean_absolute_difference_in_changes_between_members_as_percent_of_their_mean_size": 3.9}, "dielectric-dependent r²SCAN hybrid against r²SCAN": {"on_each_member's_sign": {"agree": 2, "disagree": 0}, "on_each_pair's_order": {"agree": 1, "disagree": 0}, "mean_difference": 0.015, "mean_absolute_difference_as_percent_of_the_mean_size": 2.8, "mean_absolute_difference_in_changes_between_members_as_percent_of_their_mean_size": 3.9}}}]}